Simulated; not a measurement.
{"material": "amorphous Sb₆₀As₅Se₃₅", "nominal_atomic_percent": {"As": 5.0, "Sb": 60.0, "Se": 35.0}, "how_its_cells_were_made": "A learned potential (a NEP) cooled 6 melts of about 99 atoms (starting temperature 1200 K) at 0.7 to 2.1 K/ps, under 0.3 GPa, and another, PET-MAD, annealed them. VASP, in r²SCAN+rVV10 without spin, then relaxed each glass's atoms and volume at 0 K. The melts were cooled under a load, which was chosen to bring six trial glasses near their measured densities. So fast a quench leaves more disorder than a real glass has, and the composition may really crystallise or unmix.", "remarks": ["Some of these results are doubtful; see the notes after them."], "cell": "Number 5 of 5. One cell's values scatter about the glass's.", "atoms_in_the_cell": {"As": 5, "Sb": 59, "Se": 35}, "structure": {"method": "A learned potential's quench, last relaxed in r²SCAN+rVV10 by our DFT code.", "cubic_cell_side_angstrom": 14.385, "positions_angstrom": {"As": [[13.33, 7.76, 3.61], [4.43, 9.37, 5.75], [7.94, 2.1, 13.74], [10.27, 5.29, 5.12], [5.35, 10.58, 3.81]], "Sb": [[11.3, 7.99, 14.09], [10.2, 1.02, 8.59], [5.29, 3.86, 10.82], [11.49, 11.49, 11.81], [9.05, 14.02, 13.8], [12.64, 13.94, 5.88], [0.39, 1.66, 6.99], [0.96, 4.47, 13.31], [14.01, 1.85, 13.78], [9.02, 10.18, 11.01], [12.49, 10.26, 4.17], [7.81, 4.26, 4.68], [2.19, 6.02, 10.79], [4.07, 6.46, 1.28], [5.84, 6.93, 5.37], [2.18, 8.47, 4.48], [6.34, 14.11, 5.3], [10.0, 13.41, 3.21], [4.02, 3.64, 6.22], [13.57, 13.33, 14.15], [4.9, 2.41, 2.63], [3.89, 7.69, 8.91], [6.63, 6.38, 12.42], [1.53, 8.63, 12.08], [12.87, 6.74, 6.03], [11.88, 3.35, 4.08], [9.85, 3.96, 13.91], [2.73, 12.56, 1.6], [1.55, 11.68, 13.41], [7.79, 8.59, 13.95], [5.17, 9.93, 13.87], [7.73, 2.27, 11.1], [4.95, 14.3, 13.42], [1.94, 3.81, 8.26], [7.16, 0.3, 2.59], [11.59, 10.83, 0.25], [6.83, 10.32, 7.55], [10.52, 4.67, 7.72], [14.25, 10.22, 7.59], [2.79, 9.63, 1.82], [5.82, 4.19, 0.48], [9.09, 11.14, 1.69], [0.04, 13.15, 2.52], [6.53, 7.83, 2.14], [0.84, 1.56, 3.01], [14.2, 7.62, 14.35], [11.81, 2.84, 12.11], [3.89, 12.86, 4.44], [3.16, 11.62, 6.98], [1.0, 7.54, 7.26], [7.56, 11.54, 5.02], [14.05, 0.01, 10.23], [10.97, 7.09, 2.48], [13.97, 6.49, 9.6], [5.19, 10.87, 11.09], [3.56, 1.84, 9.65], [0.58, 5.49, 1.72], [8.63, 6.67, 8.75], [9.34, 11.47, 8.41]], "Se": [[12.99, 5.21, 12.32], [9.78, 9.39, 3.52], [12.45, 4.66, 1.73], [0.6, 11.03, 5.18], [1.33, 1.38, 11.88], [10.63, 13.96, 11.71], [8.18, 13.77, 8.33], [7.82, 5.58, 2.31], [10.92, 0.44, 1.15], [12.13, 13.14, 8.25], [2.94, 9.98, 10.06], [10.73, 1.3, 6.02], [2.4, 1.15, 5.02], [3.35, 12.89, 11.81], [8.22, 8.03, 6.53], [13.64, 8.83, 10.75], [5.18, 12.47, 8.24], [10.39, 8.3, 9.8], [13.94, 4.32, 5.34], [5.46, 5.53, 7.56], [6.63, 14.14, 11.47], [6.02, 12.37, 0.46], [0.2, 9.81, 1.39], [8.67, 2.45, 3.04], [8.46, 3.07, 7.78], [4.09, 3.28, 13.04], [1.46, 14.02, 8.33], [3.43, 6.07, 4.26], [6.19, 8.22, 10.32], [13.22, 2.24, 9.23], [9.1, 4.95, 11.59], [11.85, 9.59, 6.64], [4.15, 7.35, 13.13], [2.79, 1.71, 1.27], [5.08, 1.65, 7.54]]}}, "density": {"method": "The volume that VASP's r²SCAN+rVV10 gave after the learned potential's quench.", "known_error": "It was about 4% under the measured density in 32 chalcogenide glasses and films.", "g_per_cm3": 5.76}, "thermal_conductivity": {"method": "Calculated by the harmonic theory of Allen and Feldman, in r²SCAN+rVV10 without spin, by our plane-wave PAW DFT code. That relaxed the cell's atoms again at its volume, to 0.003 eV/Å, and found its force constants by perturbation theory, at 300 eV and Γ. They were interpolated to 4×4×4 wavevectors. The long-ranged forces of the Born charges are left out in this cell, where the filled and empty levels at that k-point, which may be a defect's, lie within 0.5 eV, and the levels there are smeared by 0.05 eV. A mode's diffusivity sums its couplings to the others by the heat flux, and we gave that sum's delta function a Gaussian's standard deviation of 0.33 meV, which is four spacings of the lower half of the modes. The modes have Bose–Einstein statistics, and the structure is frozen at every temperature. Anharmonicity, the long free paths of sound waves, any electrons' heat and a film's interfaces are left out.", "known_error": "It usually reads low, and it failed its check on changes. For about 35 chalcogenide glasses and films at room temperature, it gave a median of about 0.75 of the measured value, and 0.6 to 1.15 for eight in ten. Most bulk selenides read about 0.7, as did Ge₂Sb₂Te₅, the best-measured film, while one laboratory's films and two Te-rich glasses mostly read high. It followed the changes among bulk Ge–Ga–Se glasses, but among like tellurides it did worse than assuming none. Other temperatures are unchecked, and many such glasses soften or crystallise below 600 K.", "at_300_k_w_per_m_k": 0.179, "along_x_y_and_z_at_300_k_w_per_m_k": [0.173, 0.191, 0.173], "by_temperature_w_per_m_k": {"100 K": 0.166, "150 K": 0.173, "200 K": 0.177, "250 K": 0.178, "300 K": 0.179, "400 K": 0.18, "500 K": 0.18, "600 K": 0.18}}, "notes_on_the_results": {"remarks": ["1 of the 6 melts showed Bragg peaks at first, and ended amorphous only when cooled again, faster.", "1 of the 6 melts ended with crystallites or stacked layers, and is left out."]}, "run_times": ["r²SCAN+rVV10 relaxation, perturbation theory and Allen–Feldman sums in our DFT code (99 atoms): 1,071 s on 16 vCPUs (AMD EPYC)."]}